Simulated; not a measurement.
{"formula": "Sr11Ge4N6", "space_group": "P4/nbm", "property": "effective masses", "method": {"name": "r²SCAN without spin–orbit coupling or phonons, as the bare bands' conductivity masses, averaged over each edge's carriers at 300 K", "program": "The DFT code and BoltzTraP2 26.3.1", "known_error": "In our tests against HSE06 with spin–orbit coupling, r²SCAN's mean masses were 8% off for the electrons of 12 semiconductors and 13% off for the holes of nine, which were mostly too light."}, "notes": ["A carrier's mass is the harmonic mean over directions.", "The distance to the next band is the least at one k-point, among the states within 0.1 eV of the edge.", "Values are capped at 50 mₑ. A heavier mass is only rough, and the interpolation's noise can make it far too light."], "caution": "The crystal's structure or ground state is in some doubt; see the notes after the results.", "structure": {"origin_choice": 2, "cell": {"a": 7.275, "c": 18.759}, "sites": [["Sr", "2a", 0.25, 0.25, 0], ["Sr", "4g", 0.25, 0.25, 0.2736], ["Sr", "8m", 0.0304, 0.9696, 0.1295], ["Sr", "8m", 0.0781, 0.9219, 0.5995], ["Ge", "2b", 0.25, 0.25, 0.5], ["Ge", "2c", 0.75, 0.25, 0], ["Ge", "4h", 0.75, 0.25, 0.2584], ["N", "4g", 0.25, 0.25, 0.144], ["N", "8m", 0.106, 0.894, 0.3166]], "relaxed_in": "r²SCAN", "starting_structure": "a measured one from the Crystallography Open Database"}, "values": {"electron_mass_mₑ": 2.4, "electron_masses_by_direction_mₑ": {"in the ab plane": 2.1, "along c": 3.6}, "electron_density_of_states_mass_mₑ": 4.5, "effective_density_of_conduction_states_at_300_K_per_cm3": 2.4e+20, "conduction_bottom_at": "A", "distance_to_the_next_conduction_band_eV": 0.0, "hole_mass_mₑ": 0.88, "hole_masses_by_direction_mₑ": {"in the ab plane": 0.59, "along c": "over 50"}, "hole_density_of_states_mass_mₑ": 1.9, "effective_density_of_valence_states_at_300_K_per_cm3": 6.4e+19, "valence_top_at": "Z", "distance_to_the_next_valence_band_eV": 0.0}, "ground_state": {"method": "r²SCAN", "program": "dft", "energy_above_hull_meV_per_atom": 8, "magnetic_order": "none"}, "notes_on_the_results": {"notes": ["The conduction band comes within 0.02 eV of its bottom at Z too.", "Two bands meet at the conduction bottom, to within 5 meV.", "Holes, whose edge lies at Z: 0.59 mₑ in the ab plane and 120 along c, with a harmonic mean of 0.88. Their density-of-states mass, with all bands and valleys, is 1.87 mₑ. Two bands meet at the edge, to within 5 meV.", "The remaining notes are on the crystal's structure and ground state.", "In r²SCAN, a gap as narrow as this crystal's is often half the real one, or less."]}, "run_times": {"this_property": ["r²SCAN single point with band energies, 7 runs (42 atoms, 32 k-points): from 20 s (bands at 1 k-point) to 2.5 min (bands at 320 k-points) on 16 vCPUs (AMD EPYC), summing to 11 min.", "BoltzTraP2, band interpolation and Boltzmann transport (42 atoms, 13 bands, 461 irreducible k-points): 7 s on 4 vCPUs (AMD EPYC).", "Together these used 2.9 vCPU-hours."]}}